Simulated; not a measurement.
{"formula": "K3Sr2IrO6", "space_group": "C2/m", "property": "electric field gradients and quadrupole couplings", "method": {"name": "r²SCAN", "program": "dft", "known_error": "These runs use the DFT code's usual PAW data, as the ground state did."}, "notes": ["The gradients are for atoms at rest. Vzz is the tensor's principal value of largest size. A coupling is the size of eQVzz/h, for the isotope's tabulated quadrupole moment Q (Stone, IAEA, INDC(NDS)-0833, 2021). A site's number counts its element's sites in the structure's order.", "Spin–orbit coupling is left out, which can move the gradients at and beside Ir. In our tests it moved some heavy elements' by next to nothing, and Bi's in Bi₂Se₃ by over half.", "The gradients are those of the magnetic state, whose order, uneven filling of the orbitals or slight distortion can give a site a gradient or an asymmetry that the structure's symmetry forbids. Where it makes a site's atoms differ, the largest is given. An NQR line leaves out the hyperfine field of that order, which would split it.", "The gradient at Ir depends on how its open d shell is filled, which spin–orbit coupling, left out here, can change. In our tests on four salts of Fe with nearly degenerate d orbitals, the splittings were mostly 1.6 to 3 times too large.", "The remaining notes are on the crystal's structure and ground state.", "The ground state's two gaps alone don't show whether spin–orbit coupling has inverted the bands.", "With spin–orbit coupling a gap in r²SCAN is usually too narrow, unless the bands are inverted, so it needn't be nearer the real one than the gap without.", "The magnetic orders were compared without spin–orbit coupling, which is strong on Ir, and can change which is lowest.", "r²SCAN can choose the wrong magnetic order, or give one to a crystal that really has none."], "caution": "The crystal's structure or ground state is in some doubt; see the notes after the results.", "structure": {"cell": {"a": 6.054, "b": 10.487, "c": 6.413, "beta": 108.29}, "sites": [["K", "2a", 0, 0, 0], ["K", "4g", 0, 0.3352, 0], ["Sr", "4h", 0, 0.1688, 0.5], ["Ir", "2d", 0, 0.5, 0.5], ["O", "4i", 0.2948, 0, 0.6834], ["O", "8j", 0.2055, 0.3597, 0.693]], "relaxed_in": "r²SCAN", "starting_structure": "a calculated one, made by putting other elements into a structure from the Materials Project or the Crystallography Open Database and relaxing it with the learned potential PET-OMat"}, "values": {"sites": {"K1": {"Vzz_1e21_V_per_m2": -7.46, "asymmetry": 0.52, "isotope": "39K", "quadrupole_coupling_size_MHz": 10.9, "highest_NQR_line_MHz": 5.68}, "K2": {"Vzz_1e21_V_per_m2": -4.78, "asymmetry": 0.17, "isotope": "39K", "quadrupole_coupling_size_MHz": 6.97, "highest_NQR_line_MHz": 3.5}, "Sr": {"Vzz_1e21_V_per_m2": 9.61, "asymmetry": 0.07, "isotope": "87Sr", "quadrupole_coupling_size_MHz": 70.9, "highest_NQR_line_MHz": 11.8}, "Ir": {"Vzz_1e21_V_per_m2": 21.0, "asymmetry": 0.07, "Vzz_axis": "towards a neighbouring O", "isotope": "191Ir", "quadrupole_coupling_size_MHz": 414, "highest_NQR_line_MHz": 207}, "O1": {"Vzz_1e21_V_per_m2": 7.61, "asymmetry": 0.04, "isotope": "17O", "quadrupole_coupling_size_MHz": 4.71, "highest_NQR_line_MHz": 1.41}, "O2": {"Vzz_1e21_V_per_m2": 11.0, "asymmetry": 0.35, "isotope": "17O", "quadrupole_coupling_size_MHz": 6.84, "highest_NQR_line_MHz": 2.0}}}, "ground_state": {"method": "r²SCAN", "program": "dft", "energy_above_hull_meV_per_atom": 35, "magnetic_order": "antiferromagnetic"}, "notes_on_the_results": {"notes": ["By Löwdin's projections in the DFT code, Ir's d orbitals hold 6.78 electrons, and dxy + dx²−y² − (dxz + dyz)/2 − dz² is +0.52, with z along the axis of Vzz. These counts move charge from anions to cations, so they compare only between sites with like neighbours, and to about 0.03 electron. A positive imbalance makes Vzz more positive, but uneven p orbitals, which aren't counted, often outweigh it.", "The gradient at Ir is less sure than the known error says.", "The remaining notes are on the crystal's structure and ground state.", "Without a U, the gap in r²SCAN of a compound with moments on an open d shell can be several times too narrow.", "By the formula's charges, its Ir has four 5d electrons, and in an octahedron spin–orbit coupling usually leaves such an ion with no moment (J = 0). So the real crystal may well have no moments on Ir, and no order of them. In our tests K₂OsBr₆ and Ba₂YIrO₆ kept their moments even with the coupling, though both are really non-magnetic (Warzanowski et al., doi:10.1103/PhysRevB.108.125120, 2023; and Hammerath et al., arXiv:1707.06027, 2017)."]}, "run_times": {"this_property": ["r²SCAN single point with electric field gradients (24 atoms, 108 k-points, spin-polarised): 70 s on 4 vCPUs (Intel Xeon).", "r²SCAN single point (24 atoms, 108 k-points, spin-polarised): 62 s on 16 vCPUs (Intel Xeon).", "Together these used 21 vCPU-minutes."]}}